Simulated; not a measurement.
{"formula": "CaZrO3", "space_group": "Pnma", "property": "the elastic constants, and the bulk, shear and Young's moduli", "method": {"name": "small strains, starting from the crystal as relaxed in revPBE+D3", "program": "our DFT code", "run_in": "revPBE+D3", "as_run": ["Our DFT code strained the relaxed crystal, in revPBE+D3."], "in_general": "The cell is strained slightly along each independent direction, its atoms are relaxed, and the elastic constants are read from the stresses, in the ground state's own method and magnetic order. The moduli are Hill's means for a dense polycrystal at 0 K. They say how a perfect crystal gives at first, and nothing of when it yields or breaks. Our DFT code, VASP or ABINIT gives the forces and stresses, and our own scripts fit the constants to them. Outside our DFT code they also relax the atoms, and they correct VASP's stress for its cutoff."}, "notes": ["Our DFT code strained the relaxed crystal, in revPBE+D3."], "values": {"bulk_modulus_in_GPa": 153, "shear_modulus_in_GPa": 89, "Young's_modulus_in_GPa": 223}, "structure": {"cell": {"a": 5.769, "b": 8.009, "c": 5.573}, "sites": [["Ca", "4c", 0.0516, 0.25, 0.4869], ["Zr", "4a", 0, 0, 0], ["O", "4c", 0.4585, 0.25, 0.6089], ["O", "8d", 0.1988, 0.5574, 0.6959]], "relaxed_in": "revPBE+D3", "starting_structure": "a measured one from the Crystallography Open Database"}, "notes_on_the_results": {"notes": ["Elastic constants in GPa (atoms relaxed under strains of about 1%, x along a and y in the plane of a and b): C₁₁ = 294, C₁₂ = 84.8, C₁₃ = 111, C₂₂ = 277, C₂₃ = 83.7, C₃₃ = 250, C₄₄ = 80.8, C₅₅ = 92.9, C₆₆ = 91.3.", "A polycrystal, by Hill's mean: bulk modulus 153 GPa, shear modulus 88.6 GPa, Young's modulus 223 GPa, Poisson's ratio 0.26."]}, "run_times": {"this_calculation": ["Our DFT code, revPBE+D3 relaxation in a fixed cell for the elastic constants, 6 runs (20 atoms, 72 k-points): from 6 s (3 steps) to 15 s (4 steps) on 16 vCPUs, summing to 63 s.", "Our DFT code, revPBE+D3 relaxation in a fixed cell for the elastic constants (20 atoms, 72 k-points, 1 step): 8 s on 4 vCPUs (AMD EPYC).", "Together these used 17 vCPU-minutes."]}}